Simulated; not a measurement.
{"formula": "Zr3Cu4P2", "space_group": "P-62m", "property": "orbital make-up of the electronic states", "method": {"name": "r²SCAN, with Löwdin's projections of the states", "program": "our DFT code", "known_error": "In our tests on 61 crystals, our DFT code and VASP agreed within 0.05 eV on a centre and 1 point on a share nine times in ten, but another choice of orbitals often changes a share by 10 to 60% of itself, and typically moves a centre by 0.1 eV, or by 0.3 for an early metal's d and 0.7 for a metal's p."}, "notes": ["Our DFT code projects the states on free atoms' orbitals, made orthogonal by Löwdin's method, and our own script averages over energy, so counts and shares are approximate.", "A shell's centre is the mean energy of the middle 80% of its filled states, over all its element's atoms, and its marks are the means around their 10% and 90% points. Its count includes its share of the bonds, so a formally empty shell has one too.", "Energies are from the Fermi level, and states are counted down to −12 eV, or −17 for Zr 4d and P 3p. A shell may have gaps between its marks, so its centre is a mean and needn't be a level. Weight in a distant band can pull a mark far out, and the centre too.", "Densities of states are of both spins, and are converged to about 5%, except beside narrow peaks and in dips. Those at the Fermi level are averaged over about 0.1 eV, so beside a steep edge they take in its tail.", "The rest of the states lies in shells that aren't named, such as most elements' outer s, or in no orbital, as between the atoms. Most metals' empty p shells aren't projected on, so their neighbours' counts and shares take in part of that weight."], "structure": {"cell": {"a": 6.287, "c": 3.915}, "sites": [["Zr", "3f", 0.4158, 0, 0], ["Cu", "1a", 0, 0, 0], ["Cu", "3g", 0.7538, 0, 0.5], ["P", "2d", "1/3", "2/3", 0.5]], "relaxed_in": "r²SCAN", "starting_structure": "a calculated one from the Alexandria database"}, "values": {"filled_shells": {"Zr 4d": {"electrons_per_atom": 3.3, "centre_eV": -2.9, "lower_mark_eV": -7.1, "upper_mark_eV": -0.4}, "Cu 3d": {"electrons_per_atom": 9.7, "centre_eV": -3.65, "lower_mark_eV": -4.8, "upper_mark_eV": -2.4}, "P 3p": {"electrons_per_atom": 3.9, "centre_eV": -4.82, "lower_mark_eV": -6.7, "upper_mark_eV": -2.1}}, "states_at_the_fermi_level_per_eV_per_atom": 0.37, "mean_states_per_eV_per_atom_in_ranges_from_the_fermi_level": {"−1.5 to 0 eV": 0.43, "−0.3 to 0 eV": 0.4, "0 to 0.3 eV": 0.38, "0 to 1.5 eV": 0.5}, "shares_at_the_fermi_level_percent": {"Zr 4d": 71, "Cu 3d": 11, "P 3p": 5, "the rest": 13}, "states_at_the_fermi_level_per_eV_per_atom_of_its_element": {"Zr 4d": 0.8, "Cu 3d": 0.096, "P 3p": 0.077}}, "ground_state": {"method": "r²SCAN", "program": "our DFT code", "energy_above_hull_meV_per_atom": 42, "magnetic_order": "none"}, "notes_on_the_results": {"notes": ["Within 1.5 eV of the Fermi level the density of states, per eV and atom and averaged over about 0.1 eV, is highest (0.77) at +0.60 eV. It stays above half of that from +0.23 to +1.13 eV. Within 1.5 eV of the Fermi level it is lowest (0.20) at +1.25 eV."]}, "run_times": {"this_property": ["Our DFT code, r²SCAN single point with density of states (9 atoms, 441 k-points, 2,448-point k-mesh for the density of states): 56 s on 4 vCPUs (AMD EPYC)."]}}